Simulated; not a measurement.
{"formula": "Sr2Cu2Zn15", "space_group": "R-3m", "property": "orbital make-up of the electronic states", "method": {"name": "r²SCAN, with Löwdin's projections of the states", "program": "our DFT code", "known_error": "In our tests on 61 crystals, our DFT code and VASP agreed within 0.05 eV on a centre and 1 point on a share nine times in ten, but another choice of orbitals often changes a share by 10 to 60% of itself, and typically moves a centre by 0.1 eV, or by 0.3 for an early metal's d and 0.7 for a metal's p."}, "notes": ["Our DFT code projects the states on free atoms' orbitals, made orthogonal by Löwdin's method, and our own script averages over energy, so counts and shares are approximate.", "A shell's centre is the mean energy of the middle 80% of its filled states, over all its element's atoms, and its marks are the means around their 10% and 90% points. Its count includes its share of the bonds, so a formally empty shell has one too.", "In our tests against measurement (in arXiv:1505.05245 and arXiv:2007.11150), r²SCAN put the d states of Zn and Cd 1.6 to 3.2 eV too high.", "Energies are from the Fermi level, and states are counted down to −12 eV, or −17 for Zn 3d. A shell may have gaps between its marks, so its centre is a mean and needn't be a level. Weight in a distant band can pull a mark far out, and the centre too.", "Densities of states are of both spins, and are converged to about 5%, except beside narrow peaks and in dips. Those at the Fermi level are averaged over about 0.1 eV, so beside a steep edge they take in its tail.", "The empty d shell of Sr is projected on for the shares, and not for the counts.", "The d shell of Sr is wide enough to take in part of the neighbours' states, so its weight at the Fermi level can be too high."], "caution": "Some of these results are doubtful; see the notes after them.", "structure": {"cell": {"a": 9.024, "c": 13.107}, "sites": [["Sr", "6c", 0, 0, 0.3399], ["Cu", "6c", 0, 0, 0.0979], ["Zn", "9d", 0.5, 0, 0.5], ["Zn", "18f", 0.2832, 0, 0], ["Zn", "18h", 0.1655, 0.8345, 0.1774]], "relaxed_in": "r²SCAN", "starting_structure": "a calculated one from the Alexandria database"}, "values": {"filled_shells": {"Cu 3d": {"electrons_per_atom": 9.8, "centre_eV": -2.98, "lower_mark_eV": -3.8, "upper_mark_eV": -2.3}, "Zn 3d": {"electrons_per_atom": 10.0, "centre_eV": -7.65, "lower_mark_eV": -8.3, "upper_mark_eV": -7.1}}, "states_at_the_fermi_level_per_eV_per_atom": 0.33, "mean_states_per_eV_per_atom_in_ranges_from_the_fermi_level": {"−1.5 to 0 eV": 0.34, "−0.3 to 0 eV": 0.34, "0 to 0.3 eV": 0.35, "0 to 1.5 eV": 0.24}, "shares_at_the_fermi_level_percent": {"Sr 4d": 26, "Cu 3d": 3, "Zn 3d": 2, "the rest": 69}, "states_at_the_fermi_level_per_eV_per_atom_of_its_element": {"Sr 4d": 0.82, "Cu 3d": 0.085, "Zn 3d": 0.008}}, "ground_state": {"method": "r²SCAN", "program": "our DFT code", "energy_above_hull_meV_per_atom": 55, "magnetic_order": "none"}, "notes_on_the_results": {"notes": ["Within 1.5 eV of the Fermi level the density of states, per eV and atom and averaged over about 0.1 eV, is highest (0.40) at −1.05 eV. Within 1.5 eV of the Fermi level it is lowest (0.18) at +1.45 eV.", "The rest of the states lies in shells that aren't named, such as most elements' outer s, or in no orbital, as between the atoms. At the Fermi level it is so large that the named shells are a poor description. Most metals' empty p shells aren't projected on, so their neighbours' counts and shares take in part of that weight."]}, "run_times": {"this_property": ["Our DFT code, r²SCAN single point with density of states, 2 runs (19 atoms, 6×6×6 k-mesh, 10×10×10 k-mesh for the density of states): 35 to 42 s each on 16 vCPUs (AMD EPYC).", "Of these, the runs added for the analysis of the shells (methods run: r²SCAN) used 9.3 vCPU-minutes.", "Of these, the runs added for the analysis of the Fermi level (methods run: r²SCAN) used 11 vCPU-minutes.", "A calculation may also rest on runs that weren't added for it."]}}